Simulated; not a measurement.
{"property": "adsorption energy", "adsorbate": "NEtMe2", "adsorbate_name": "ethyldimethylamine", "adsorbate_formula": "C4H11N", "surface": "α-cristobalite SiO₂(101) with 4.9 single silanols per nm²", "series": ["Adsorption of NEtMe2 on the metals, nitrides and oxides that meet in selective deposition, changing the surface"], "definition": "The energy of the slab with one adsorbate, less those of the relaxed clean slab and the free adsorbate, so that a negative one means binding. It has no zero-point, thermal or spin–orbit term.", "method": "Plane-wave PAW DFT, with a dipole correction and Gaussian smearing of 0.01 eV, extrapolated to none. r²SCAN+rVV10 relaxed the slabs at a cutoff of 570 eV with the Γ point. rev-vdW-DF2, RPBE-D3, HSE06-D3 and ωB97M-V are self-consistent single points on those structures, at 510 eV (570 for ωB97M-V). D3 is the dftd3 library's, with zero damping for RPBE and Becke–Johnson damping for HSE06. The free adsorbate is in a box, at Γ, relaxed from a conformer that the learned potential OrbMol chose. The DFT code's cutoffs are the middle of a smooth edge, and its single points have its search for lower electronic states. The slab's runs have no spin, and that with the adsorbate was tested for a magnetic state.", "slab": "The slab was cut from the bulk crystal, with two sheets of tetrahedra. Its lowest layers are held at the bulk's places, and their cut bonds are capped with H. Its top was annealed with the learned potential PET-MAD-S 1.6, and r²SCAN+rVV10 then chose among several forms. Its cell has 64 O, 32 Si and 16 H, and one adsorbate on one side, which is 0.61 per nm².", "search": "The learned potential PET-MAD with D3 and another learned potential proposed poses from 240 starts and 48 further moves. DFT took a few steps in 10 trials, and went on to relax 5. The search was for the whole molecule, and didn't look for its reactions, whose products may lie much lower. Starts were put in contact, so a barrier may lie between the gas and a structure here.", "known_errors": "Against 14 measured energies of small molecules on hydroxylated silica, r²SCAN+rVV10 failed our check. It missed them by 0.51 eV on average (95% of their mean), mostly binding too strongly, and changes between like cases by 0.30 eV (326%). The other methods' errors in the energies were 83% in rev-vdW-DF2, 78% in RPBE-D3, 101% in HSE06-D3 and 93% in ωB97M-V. All but one of those cases set a powder against the best site of a small patch of glass, which has deep hollows and strained Si. They leave out additions across a Si–O bond, by a rule made after the first results. On quartz, the one crystal, r²SCAN+rVV10's error was 5%. In 76 adsorptions of molecules on silicon and, less often, its oxide and nitride, mostly weak ones, the mean differences from our values corrected to CCSD(T) were 8% (0.05 eV) for r²SCAN+rVV10, 10% for rev-vdW-DF2, 12% for ωB97M-V, 15% for RPBE-D3 and 17% for HSE06-D3. In 70 random cases, two searches that were at least as thorough as this one differed by over 0.05 eV in five (by up to 1.2 eV, or about 50%), and in a sixth only one of them found a minimum with the molecule whole. So a lower structure is missed in a few per cent or more. In 25 cases, 1.3 to 2 times the area moved the energy by 0.02 eV on average (1%), and 0.19 at most. In 27 cases on nine crystalline faces, a slab half as thick again moved it by 0.01 eV on average (1%) and 0.08 at most, but on rutile TiO₂(110) the thickness moved it by up to 0.3 eV (12%).", "adsorption_energy_eV": {"r²SCAN+rVV10": -0.96, "rev-vdW-DF2": -0.92, "RPBE-D3": -0.93, "HSE06-D3": -0.96, "ωB97M-V": -0.89}, "agreement": "The 5 functionals agree on the sign. They span 0.07 eV, or 7% of r²SCAN+rVV10's value.", "log10_of_the_desorption_rate_per_s": {"about": "Only an estimate, which takes the binding energy for the barrier. Its prefactor of 1e16 per second is assumed, and could be off by two or three powers of ten. Each 0.1 eV of error in the energy is about another, and r²SCAN+rVV10 mostly binds too strongly, so the true rate is probably higher, and may lie outside the range. A reaction may come first.", "150 °C": {"r²SCAN+rVV10": 5, "range_over_the_functionals": [5, 5]}, "300 °C": {"r²SCAN+rVV10": 8, "range_over_the_functionals": [8, 8]}}, "in_r²SCAN+rVV10": {"geometry": {"about": "A bond here is a distance within 0.4 Å of the sum of two covalent radii, or 0.3 Å with H.", "binding": "No atom of it is within bonding distance of the surface. It accepts 1 hydrogen bond.", "hydrogen_bonds_ang": [{"surface O–H···N": 1.52}], "height_of_its_lowest_C_over_the_outermost_O_ang": 1.3, "its_most_changed_bonds_free_and_adsorbed_ang": {"C–N": [[1.458, 1.473], [1.451, 1.463], [1.451, 1.463]]}, "largest_move_in_the_slab_but_for_H_ang": {"O": 0.26}, "shortest_distance_to_its_periodic_images_ang": 7.9}, "parts_of_the_energy_eV": {"straining_the_slab": 0.3, "straining_the_adsorbate": 0.02, "joining_the_two_in_those_shapes": -1.28}, "rVV10's_term_within_the_whole_eV": -0.28, "bader_charges_e": {"net_on_the_adsorbate's_atoms": 0.12, "at_its_closest_bonds_before_and_after": {"surface H (which had bonds to 1 O)": [0.62, 0.62], "adsorbate N (which had bonds to 3 C)": [-1.03, -1.06]}}, "dipole_of_the_free_adsorbate_debye": 0.47, "shift_of_the_vacuum_level_on_adsorption_eV": -0.52, "structure": {"about": "In Å, from the slab's nearest atom, with z along the outward normal.", "cell_ang": [[12.857, 0.0, 0.0], [-2.052, 12.692, 0.0], [0.0, 0.0, 29.0]], "adsorbate": ["C -1.98 -2.07 0.83", "C -1.27 -1.10 1.76", "N 0.09 -0.76 1.31", "C 0.69 0.23 2.21", "C 0.96 -1.93 1.19", "H -1.94 -1.73 -0.20", "H -3.04 -2.13 1.11", "H -1.57 -3.08 0.89", "H -1.83 -0.16 1.81", "H -1.23 -1.51 2.78", "H 1.66 0.53 1.81", "H 0.05 1.11 2.26", "H 0.83 -0.17 3.22", "H 1.07 -2.45 2.16", "H 0.55 -2.63 0.46", "H 1.94 -1.62 0.85"], "nearest_atoms_of_the_slab": ["H 0.00 0.00 0.00", "H 3.61 -0.32 -0.44", "O -0.04 0.58 -0.88", "O -1.63 -0.67 -2.67", "O 3.88 -2.68 -0.79", "O -0.41 -3.96 -1.79", "O -4.12 -0.82 -1.81", "O 0.72 -1.59 -2.28", "O 3.61 0.64 -0.42", "O -2.00 -5.69 -0.46", "O -5.71 -2.56 -0.48", "Si -0.13 -0.20 -2.28", "H -5.45 -3.49 -0.41", "H -0.06 2.77 -0.50", "Si 0.63 -3.13 -2.73", "Si -3.10 -0.03 -2.79", "H 4.79 -2.68 -0.47", "O -3.00 -4.13 -2.25", "Si -1.67 -4.98 -1.89", "O 2.10 -3.74 -2.48", "H -1.66 -6.59 -0.33", "O -0.30 3.71 -0.51", "Si -5.39 -1.81 -1.89"]}}, "orbital_levels_from_the_vacuum_eV": {"about": "A thin slab's edges differ from a thick crystal's, and may be those of either face. An empty level within 1.2 eV of the vacuum is left out.", "r²SCAN+rVV10": {"clean_slab_over_the_whole_zone": {"highest_filled": -8.31, "lowest_empty": -1.59}, "free_adsorbate": {"highest_filled": -5.1}, "with_the_adsorbate_on_the_mesh": {"highest_filled": -6.22, "shares_of_those_on_the_adsorbate": [0.75]}}, "HSE06": {"clean_slab_over_the_whole_zone": {"highest_filled": -9.17, "lowest_empty": -1.4}, "free_adsorbate": {"highest_filled": -5.83}, "with_the_adsorbate_on_the_mesh": {"highest_filled": -6.93, "shares_of_those_on_the_adsorbate": [0.76]}}}, "runs_below": "They are those on the slab with its adsorbate, and any that ran out of memory. The references' had like inputs, and are left out with their warnings. The first steps were stopped after six on purpose, which the DFT code can call a failure.", "run_times": ["relaxations with a learned potential, and not DFT (128 atoms): 27 s on one shared H100.", "search for poses with the learned potential PET-MAD-S 1.6.0 and D3 (128 atoms): 1,536 s on 16 vCPUs (AMD EPYC).", "r²SCAN+rVV10 first steps from several poses in the DFT code, 3 runs (128 atoms): 166 to 303 s each on 8 vCPUs (AMD EPYC).", "r²SCAN+rVV10 relaxation, 5 runs (128 atoms): 246 to 795 s each on 8 vCPUs (AMD EPYC, Intel Xeon).", "r²SCAN+rVV10 single point, 2 runs (128 atoms): 171 to 256 s each on 8 vCPUs (AMD EPYC).", "rev-vdW-DF2 and RPBE single points (128 atoms): 69 s on 8 vCPUs (AMD EPYC).", "HSE06 single point (128 atoms): 21 s on one H200.", "ωB97M-V single point (128 atoms): 24 s on one H200."]}